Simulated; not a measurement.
{"molecule": "c-Si6H12", "what": "The cross section and rate for the ionisation of cyclohexasilane by electrons, with its polarisability, in the gas", "formula": "H12Si6", "smiles": "[SiH2]1[SiH2][SiH2][SiH2][SiH2][SiH2]1", "about": "Each species is calculated as one molecule in vacuum, in its lowest form found. Molecules are chosen to fill series, and some have never been made.", "series": ["The ions of silanes, in the gas"], "method": {"structure": "The lowest form found of the neutral, a singlet, from starts that the learned potential OrbMol-v2 proposed. It was relaxed in ωB97X-D3(BJ), in PySCF.", "cross_section": "The binary-encounter-Bethe (BEB) model of Kim and Rudd (Phys. Rev. A 50, 3954), a formula with no fitted constant, on the binding and kinetic energies of Hartree–Fock orbitals from PySCF 2.15.1. Those are in def2-TZVP. The level with the largest share (61%) of the orbital that ωB97X-D3(BJ)'s ion lacks is moved to ωB97M-V's vertical ionisation energy, as is any that lies above that, and the others keep Hartree–Fock's energies, which are often too deep. The rates depend strongly on those levels, so they're rougher than the peak. It's the total over all the ions that a collision gives, but leaves out excitation followed by autoionisation. Orbitals of like energies are listed together. Atoms beyond Ne have that basis uncontracted, and SBKJC core potentials, after Huo and Kim (Chem. Phys. Lett. 319, 576). Ionisation from those cores is left out.", "on_G₀W₀'s_levels": "The same sum, on ωB97X-D3(BJ)'s orbitals in that basis, with their binding energies from PySCF's G₀W₀ (density-fitted, by analytic continuation), and with no level moved. Each estimates a band of the photoelectron spectrum, without spin–orbit coupling, though beyond about 20 eV a real band often breaks up into satellites. Levels that DFT puts deeper than 40 eV only keep DFT's energies, and are marked so. A level's make-up is Löwdin's, in the free atoms' orbitals.", "dipole_and_polarisability": "ωB97M-V without its VV10 term, in PySCF, with all electrons in x2c-TZVPPall and diffuse functions. The polarisability is the electronic part alone, from the dipole in small static fields."}, "checks_against_measurements": ["On 13 measured peak cross sections of main-group molecules (etchants, CO2 and halides of Si, Ga, Ge and Sn), BEB on Hartree–Fock's levels is off by a mean of 1.54 Å² (20.6%), and it misses the limits that were set beforehand (20% in values, 50% in their differences, and 85% of those with the right sign). Its mean signed error is -9.8%, and its largest is 3.71 Å². Its differences between related molecules are 38% off, and 10 of the 11 that are clearly not zero have the right sign. On those 13, BEB on G₀W₀'s levels is off by 22.7%, and misses the limits too. On 7 more (alcohols, oxides of nitrogen and C2H2), which are too few to judge, the two are off by 12.5% and 20.6%, or 16.1% and 19.5% with a rough value for SiMe4.", "The rates, and the cross sections away from the peak, aren't checked.", "On 240 measured photoelectron bands up to 20 eV, of 50 small closed-shell molecules with no metal (matched in order), G₀W₀ is off by a mean of 0.24 eV (1.6%) and at most 1.0 eV, which passes the limit of 3% that was set beforehand. On 58 measured first bands of closed shells, many with heavy atoms, G₀W₀ is off by a mean of 0.15 eV (1.3%) and at most 0.5 eV, which passes the limit of 3% that was set beforehand. Radicals' aren't checked.", "On 16 measured polarisabilities (of hydrides, halides, three metallocenes and OsO4), ωB97M-V is off by a mean of 0.31 Å³ (3.6%), which passes the limit of 6% that was set beforehand, as do its trends. Its mean signed error is -2.2%, and its largest is 0.93 Å³. Its differences between related molecules are 11% off, and 23 of the 23 that are clearly not zero have the right sign."], "vertical_ionisation_energy_eV": {"ωB97M-V": 9.54, "PBE0-D3(BJ)": 9.26, "r²SCAN-D4": 9.12, "B2GP-PLYP-D3(BJ)": 9.44, "CCSD(T)": 9.54}, "Hartree–Fock_orbitals_[binding_eV,kinetic_eV,electrons]": [[10.0, 13.2, 2, "moved to the ionisation energy"], [10.4, 14.7, 4], [11.6, 14.4, 4], [12.2, 14.9, 2], [13.1, 14.8, 4], [13.5, 13.7, 4], [13.8, 12.8, 4], [17.0, 11.2, 2], [18.0, 10.1, 4], [20.3, 7.5, 4], [21.8, 5.8, 2]], "BEB_cross_section_Å²": {"10 eV": 0.105, "12 eV": 1.25, "15 eV": 4.85, "20 eV": 11.1, "30 eV": 19.2, "50 eV": 23.9, "70 eV": 23.8, "100 eV": 21.8, "200 eV": 15.9, "500 eV": 8.73, "1000 eV": 5.14}, "its_peak": {"eV": 58, "Å²": 24.1}, "BEB_rate_coefficient_for_Maxwellian_electrons_m³_per_s": {"kT = 2 eV": {"value": 7.5e-16, "with_the_methods'_highest_and_lowest_ionisation_energies": [7.5e-16, 8.4e-16]}, "kT = 3 eV": {"value": 6.2e-15, "with_the_methods'_highest_and_lowest_ionisation_energies": [6.2e-15, 6.6e-15]}, "kT = 5 eV": {"value": 4e-14, "with_the_methods'_highest_and_lowest_ionisation_energies": [4e-14, 4.1e-14]}, "kT = 10 eV": {"value": 1.9e-13, "with_the_methods'_highest_and_lowest_ionisation_energies": [1.9e-13, 2e-13]}}, "on_G₀W₀'s_levels": {"G₀W₀_levels_[binding_eV,kinetic_eV,electrons,make-up]": [[9.7, 13.0, 2, "94% Si 3p"], [9.9, 14.9, 4, "72% Si 3p, 21% H 1s"], [11.0, 14.4, 4, "62% Si 3p, 32% H 1s"], [11.5, 15.2, 2, "54% H 1s, 43% Si 3p"], [12.3, 14.9, 4, "57% H 1s, 40% Si 3p"], [12.7, 13.6, 4, "50% H 1s, 46% Si 3p"], [13.0, 12.1, 2, "54% Si 3p, 42% H 1s"], [13.0, 13.1, 2, "51% H 1s, 44% Si 3p"], [15.7, 11.2, 2, "48% H 1s, 29% Si 3s"], [16.4, 10.1, 4, "40% Si 3s, 37% H 1s"], [18.1, 7.4, 4, "59% Si 3s, 25% H 1s"], [19.2, 5.7, 2, "69% Si 3s, 21% H 1s"]], "BEB_cross_section_Å²": {"10 eV": 0.0964, "12 eV": 1.73, "15 eV": 6.24, "20 eV": 13.5, "30 eV": 22.2, "50 eV": 26.8, "70 eV": 26.3, "100 eV": 24.0, "200 eV": 17.3, "500 eV": 9.41, "1000 eV": 5.53}, "its_peak": {"eV": 55, "Å²": 26.9}, "BEB_rate_coefficient_for_Maxwellian_electrons_m³_per_s": {"kT = 2 eV": 9.8e-16, "kT = 3 eV": 7.8e-15, "kT = 5 eV": 4.8e-14, "kT = 10 eV": 2.3e-13}, "agreement": "Its first level, at 9.68 eV, is 1% above ωB97M-V's vertical ionisation energy. Its peak is 12% above that on Hartree–Fock's levels, and its rate at kT = 3 eV is 26% above theirs."}, "in_ωB97M-V": {"dipole_moment_D": 0.0, "mean_polarisability_Å³": 26.7}, "atoms_in_ωB97X-D3(BJ)_Å": "Si 0.000 0.000 0.000; Si 0.902 -1.849 -1.086; Si 2.404 -2.893 0.351; Si 4.124 -1.404 0.838; Si 3.222 0.447 1.921; Si 1.720 1.490 0.484; H -0.629 -0.446 1.275; H -1.046 0.650 -0.837; H 1.632 -1.390 -2.301; H -0.170 -2.791 -1.510; H 1.699 -3.250 1.614; H 2.940 -4.142 -0.256; H 5.168 -2.054 1.678; H 4.756 -0.960 -0.436; H 4.296 1.389 2.343; H 2.494 -0.009 3.138; H 1.184 2.740 1.092; H 2.424 1.847 -0.779", "run_times": ["ωB97X-D3(BJ) relaxations of a neutral species, with its vibrations, and its single points in four functionals and with spin–orbit coupling, and its ions at that structure, its Hartree–Fock orbitals and its dipole in small fields, in PySCF (18 atoms): 1,079 s on 8 vCPUs (Intel Xeon).", "ωB97X-D3(BJ) single points of a neutral and its cation, with the neutral's Hartree–Fock orbitals and G0W0 levels, in PySCF (18 atoms): 130 s on 8 vCPUs (Intel Xeon)."]}